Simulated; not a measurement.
{"formula": "Hg2SnGeAs4", "space_group": "I-4", "property": "Bader charges", "method": {"name": "r²SCAN+rVV10, with Bader's analysis of the density", "program": "our DFT code", "known_error": "In our tests on over 100 crystals, our DFT code's and VASP's mean charges of an element differed by 0.01 e in the median, and by about 0.3 e at most, in perchlorates, where our DFT code's match a calculation with all the electrons."}, "notes": ["A Bader charge is not an oxidation state: in a salt it's usually smaller, and in an alloy it also counts how the atoms share the space.", "Our own script averages the atoms' charges, and gives any maximum of the density on a bond between two like atoms of a non-metal or metalloid to those atoms.", "Electrons between the atoms, as in an electride, count as an atom's unless the density has a maximum there.", "The values leave out spin–orbit coupling."], "caution": "The crystal's structure or ground state is in some doubt; see the notes after the results.", "values": {"mean_charges_e": {"Hg": 0.13, "Sn": 0.81, "Ge": 0.53, "As": -0.4}, "mean_basin_volumes_Å3": {"Hg": 27.8, "Sn": 25.2, "Ge": 19.8, "As": 27.9}}, "structure": {"cell": {"a": 6.029, "c": 11.682}, "sites": [["Hg", "2a", 0, 0, 0], ["Hg", "2c", 0, 0.5, 0.25], ["Sn", "2b", 0, 0, 0.5], ["Ge", "2d", 0, 0.5, 0.75], ["As", "8g", 0.2351, 0.2639, 0.6306]], "relaxed_in": "r²SCAN+rVV10", "starting_structure": "a calculated one from the Open Quantum Materials Database"}, "ground_state": {"method": "r²SCAN+rVV10", "program": "our DFT code", "energy_above_hull_meV_per_atom": 38, "magnetic_order": "none"}, "notes_on_the_results": {"notes": ["The remaining notes are on the crystal's structure and ground state.", "The ground state's bands, in r²SCAN+rVV10, touch or overlap only slightly, and that functional can close a real gap."]}, "run_times": {"this_property": ["Our DFT code, r²SCAN+rVV10 single point with Bader charges (8 atoms, 200 k-points): 26 s on 4 vCPUs (AMD EPYC)."]}}